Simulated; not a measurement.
{"subject": "β-Ga₂O₃ with B on 1.67% of the Ga sites (6.3×10²⁰ cm⁻³)", "series": ["Dopants on 1.67% of the Ga sites of β-Ga₂O₃ (6.3×10²⁰ cm⁻³)", "B on Ga in β-Ga₂O₃"], "host": {"name": "β-Ga₂O₃", "space_group": "C2/m", "conventional_vectors_ang": {"a": [12.256, 0.0, 0.005], "b": [0.0, 3.04, 0.0], "c": [-1.389, 0.0, 5.641]}, "about": "Its lattice was relaxed beforehand in our DFT code, with r²SCAN.", "conduction_edge_at": "Γ", "valence_edge_at": "a point 0.70 Å⁻¹ from Γ"}, "cell": {"about": "One neutral dopant in a periodic cell with the undoped lattice, so the dopants form an ordered array, all of them substitutional, with no pairs, clusters or compensating defects. It doesn't show whether so much can be dissolved, or how much of it would be active in a real sample. In particular, one neutral dopant can't form a negative DX centre by taking another's electron.", "formula": "Ga59O90B", "nearest_dopants_apart_ang": 12.1, "vectors_ang": [[7.517, 7.599, -5.638], [7.517, -7.599, -5.638], [-10.868, 0.0, -5.646]]}, "structure": {"method": "r²SCAN in VASP 6.6.1 (our patched build), on a k-mesh of 3×3×3, through Γ, with our own optimiser. PBEsol first relaxed 7 starts with no symmetry in a cell of 60 atoms: the dopant on each of the 2 distinct sites, and on the best one or two, with its neighbours moved out or in, with a bond broken in either of two ways, and shaken. r²SCAN then relaxed the lowest few there, each with the symmetry that it nearly had, and the best once more with no symmetry and a bond stretched. The lowest, and up to three others that might be lower at this concentration, were then relaxed in this cell. A form with less symmetry is taken only if it's lower by about 0.03 eV. In r²SCAN, a dopant whose valence differs from the replaced atom's began with a moment, and unless one is given lost it, or was lower without it. A hybrid's own relaxation, which wasn't run, might trap a carrier that this leaves free.", "site": "Ga 4i, beside 4 O", "point_group": "m", "keeps_the_site's_symmetry": true, "dopant's_move_ang": 0.57, "bonds_ang": ["O 1.388", "O 1.413", "O 1.413", "O 2.522"], "the_replaced_atom's_bonds_ang": ["O 1.836", "O 1.841", "O 1.841", "O 1.869"], "atoms_near_the_dopant_ang": ["B 0.000 0.000 0.000", "O 0.678 0.000 1.212", "O -0.478 1.223 -0.523", "O -0.478 -1.223 -0.523", "O 1.816 0.000 -1.750", "O -2.883 0.000 0.196", "Ga 0.458 2.880 -0.362", "Ga 0.458 -2.880 -0.362", "Ga 0.513 -1.524 2.563", "Ga 0.513 1.524 2.563", "O -1.394 -1.511 2.258", "O -1.394 1.511 2.258", "Ga -2.482 -1.482 -0.984", "Ga -2.482 1.482 -0.984", "Ga -2.408 0.000 1.974", "O -2.310 0.000 -2.369", "O 0.887 3.007 1.411", "O 0.887 -3.007 1.411", "O 3.290 1.535 0.184", "O 3.290 -1.534 0.184", "Ga 3.571 0.000 -0.979", "O 0.021 -1.530 -3.377", "O 0.021 1.530 -3.377", "Ga -0.946 0.000 -3.662", "O 1.758 3.018 -1.673", "O 1.758 -3.018 -1.673", "Ga 1.946 -1.467 -3.042", "Ga 1.946 1.467 -3.042", "O 0.361 0.000 3.906", "O -2.770 -2.995 0.171", "O -2.770 2.995 0.171"], "other_forms": [{"energy_over_it_eV": 0.13, "site": "Ga 4i, beside 4 O", "point_group": "m", "keeps_the_site's_symmetry": true, "dopant's_move_ang": 0.05, "bonds_ang": ["O 1.510", "O 1.510", "O 1.520", "O 1.596"]}], "notes": ["Another site or form lies close, and the other methods might prefer it."]}, "lattice_strain": {"method": "r²SCAN in VASP 6.6.1 (our patched build): the doped cell's stress, less the undoped cell's and corrected for the plane waves' cutoff and the forces left on its atoms, over the host's stiffness. This is the strain that would free the cell, to first order, averaged over the dopant's orientations. It includes the free carriers' own effect. The bands below are at the undoped lattice, and the gap's further change is the undoped host's under this strain, in r²SCAN.", "known_error": "Against measured lattices, for 17 dopants in Si, Ge, diamond, GaAs, GaSb and two oxides, the median error in the strain over the dopants' density was 0.25 Å³, or 9%, with every sign right, which passed our check. In those oxides, Nb's in SrTiO₃ was 1% too large, and Sn's in In₂O₃ 37% too small. It has no layered host.", "mean_linear_strain_percent": -0.128, "by_axis_percent": {"along a": 0.182, "along b": -0.45, "normal to a and b": -0.114}, "linear_strain_over_the_dopants'_density_ang3": -2.01, "gap's_further_change_eV": 0.027}, "bands": {"method": "Each method is a self-consistent run in VASP 6.6.1 (our patched build) on the structure above, with a Gaussian smearing of 0.08 eV and no spin–orbit coupling. Our own script unfolds its orbitals by projecting them on the host's Bloch states. A doped cell's band edge is where most of the weight of the host's edge state has gone, so the dopant's own states may lie in the gap beyond it. Where the dopant splits degenerate states, an edge or valley is the mean of those that fold onto one k-point of the cell. Changes are from the same cell with no dopant, and an edge's own shift is against the mean potential at the cores of the host's atoms beyond the dopant's neighbours. A share on an atom is that of the weight within all the atoms' spheres. Carriers count as free where over half of their orbital (or 35%, if that gives a whole number of them) lies on the host's few states nearest the edge, or nearly all on its nearest dozen, and the edge itself holds some. Two filled orbitals that share one such state evenly count as one. The plane waves reach 430 eV, with the PAW files B_GW, Ga_d_GW and O_GW. The array folds host states near the conduction edge onto each other, and the dopant's self-consistent potential mixes them. The scattering potential is the root-mean-square matrix element between those that first become nearly level, about 0.92 eV from the edge and 0.56 Å⁻¹ apart, times the cell's volume. Where a second band is nearly level at the same wavevector, the mean includes the element with it too, which may be zero by symmetry. In the Born approximation the rate of scattering between them goes as its square. It isn't a mobility, and says nothing of scattering between other states. It's left out where the dopant mixes them strongly with further levels. Levels are from the doped cell's valence edge, and their ranges are over the k-points that were run. The dopant's own are the states with over a quarter of their weight on it, within the energies that were looked at.", "known_error": "For 11 isovalent dopants in tetrahedral hosts and In₂O₃, HSE06's change of gap, with the lattice free, always had the measured sign, and a median error of 0.02 eV, or 18% (15 to 34% in the meta-GGAs). It missed our check on the differences between one host's dopants. In our tests on F in ZnO and Al in Si, a cutoff of 620 eV with finer grids moved the meta-GGAs' change of gap, Fermi level and mass by at most 1%. For Al in 54 atoms of Si, a finer k-mesh moved HSE06's by 3%, 1% and under 1%. The array's shape matters. For 147 dopants in two shapes of cell, scaled to one concentration, r²SCAN's change of gap differed by a median of 0.012 eV (28% of it), and for one in ten by over 0.04 eV, or more than its own size. ", "r²SCAN, a meta-GGA": {"k_mesh": "3×3×3, through Γ", "spin": "It was run without spin.", "outcome": "It gives no free carriers.", "undoped_gap_eV": 2.964, "gap_change_eV": 0.021, "conduction_edge": {"shift_eV": 0.016, "weight_kept_percent": 99, "on_the_dopant_percent": 0.2}, "valence_edge": {"shift_eV": -0.005, "weight_kept_percent": 88, "on_the_dopant_percent": 0.0, "split_between": [{"shift_eV": -0.091, "weight_percent": 11}, {"shift_eV": 0.008, "weight_percent": 77}, {"shift_eV": 0.126, "weight_percent": 7}]}, "gap_between_the_cell's_filled_and_empty_bands_at_the_k_points_run_eV": 2.842, "conduction_band_at_the_level_that_one_electron_for_each_dopant_would_reach": {"slope_over_the_undoped_band's": 0.99, "with_only_the_seven_nearest_put_down_to_the_array": 0.99, "with_the_array's_own_slowing": 0.98, "weight_kept_percent": 98, "on_the_dopant_percent": 0.2, "on_the_replaced_atom_when_undoped_percent": 0.8}, "scattering_potential_for_electrons_eV_ang3": 66.0, "impurity_bands_in_the_gap": [{"mean_eV": 0.13, "range_eV": [0.11, 0.14], "filled_percent": 100, "on_the_dopant_percent": 0, "on_its_neighbours_percent": 52, "can_hold_electrons": 2}], "energies_looked_at_eV": [-1.2, 6.5], "notes": ["The cell's own gap is narrower than that between these edges, since other states lie between them."]}, "TASK, a meta-GGA made for band gaps": {"k_mesh": "3×3×3, through Γ", "spin": "It was run without spin.", "outcome": "It gives no free carriers.", "undoped_gap_eV": 4.06, "gap_change_eV": 0.017, "conduction_edge": {"shift_eV": 0.018, "weight_kept_percent": 99, "on_the_dopant_percent": 0.2}, "valence_edge": {"shift_eV": 0.0, "weight_kept_percent": 91, "on_the_dopant_percent": 0.0, "split_between": [{"shift_eV": -0.093, "weight_percent": 15}, {"shift_eV": 0.018, "weight_percent": 76}]}, "gap_between_the_cell's_filled_and_empty_bands_at_the_k_points_run_eV": 3.871, "conduction_band_at_the_level_that_one_electron_for_each_dopant_would_reach": {"slope_over_the_undoped_band's": 0.99, "with_only_the_seven_nearest_put_down_to_the_array": 0.99, "with_the_array's_own_slowing": 0.98, "weight_kept_percent": 98, "on_the_dopant_percent": 0.2, "on_the_replaced_atom_when_undoped_percent": 0.9}, "scattering_potential_for_electrons_eV_ang3": 71.0, "impurity_bands_in_the_gap": [{"mean_eV": 0.2, "range_eV": [0.18, 0.21], "filled_percent": 100, "on_the_dopant_percent": 0, "on_its_neighbours_percent": 57, "can_hold_electrons": 2}], "energies_looked_at_eV": [-1.2, 7.6], "notes": ["The cell's own gap is narrower than that between these edges, since other states lie between them."]}, "LAK, a meta-GGA made for gaps and bonding": {"k_mesh": "3×3×3, through Γ", "spin": "It was run without spin.", "outcome": "It gives no free carriers.", "undoped_gap_eV": 3.245, "gap_change_eV": 0.013, "conduction_edge": {"shift_eV": 0.011, "weight_kept_percent": 99, "on_the_dopant_percent": 0.2}, "valence_edge": {"shift_eV": -0.002, "weight_kept_percent": 90, "on_the_dopant_percent": 0.0, "split_between": [{"shift_eV": -0.093, "weight_percent": 13}, {"shift_eV": 0.012, "weight_percent": 77}]}, "gap_between_the_cell's_filled_and_empty_bands_at_the_k_points_run_eV": 3.089, "conduction_band_at_the_level_that_one_electron_for_each_dopant_would_reach": {"slope_over_the_undoped_band's": 0.99, "with_only_the_seven_nearest_put_down_to_the_array": 0.99, "with_the_array's_own_slowing": 0.98, "weight_kept_percent": 98, "on_the_dopant_percent": 0.2, "on_the_replaced_atom_when_undoped_percent": 0.8}, "scattering_potential_for_electrons_eV_ang3": 65.0, "impurity_bands_in_the_gap": [{"mean_eV": 0.16, "range_eV": [0.14, 0.17], "filled_percent": 100, "on_the_dopant_percent": 0, "on_its_neighbours_percent": 55, "can_hold_electrons": 2}], "energies_looked_at_eV": [-1.2, 6.8], "notes": ["The cell's own gap is narrower than that between these edges, since other states lie between them."]}, "no_result": {"HSE06": "It wasn't run in this cell."}, "agreement": "The methods agree on the number of free carriers. At the undoped lattice the gap widens in r²SCAN, TASK and LAK."}, "run_times": ["PBEsol relaxation of a doped cell in VASP, 7 runs (60 atoms): 230 to 869 s each on 8 vCPUs (AMD EPYC).", "r²SCAN relaxation of a doped cell in VASP, 6 runs (60 to 150 atoms): 1,247 to 10,420 s each on 32 vCPUs (AMD EPYC).", "r²SCAN bands of the doped cell in VASP (150 atoms): 2,956 s on 32 vCPUs (AMD EPYC).", "r²SCAN bands of the undoped cell in VASP (150 atoms): 3,555 s on 32 vCPUs (AMD EPYC).", "TASK bands of the doped cell in VASP (150 atoms): 3,759 s on 32 vCPUs (Intel Xeon).", "TASK bands of the undoped cell in VASP (150 atoms): 3,076 s on 32 vCPUs (Intel Xeon).", "LAK bands of the doped cell in VASP (150 atoms): 3,172 s on 32 vCPUs (AMD EPYC).", "LAK bands of the undoped cell in VASP (150 atoms): 3,774 s on 32 vCPUs (AMD EPYC).", "r²SCAN stress of the doped cell in VASP (150 atoms): 3,657 s on 32 vCPUs (AMD EPYC).", "r²SCAN stress of the undoped cell in VASP (150 atoms): 4,655 s on 32 vCPUs (AMD EPYC)."]}